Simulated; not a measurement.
{"formula": "Sr3AlSn3", "space_group": "C2/m", "property": "orbital make-up of the electronic states", "method": {"name": "r²SCAN, with Löwdin's projections of the states", "program": "our DFT code", "known_error": "In our tests on 61 crystals, our DFT code and VASP agreed within 0.05 eV on a centre and 1 point on a share nine times in ten, but another choice of orbitals often changes a share by 10 to 60% of itself, and typically moves a centre by 0.1 eV, or by 0.3 for an early metal's d and 0.7 for a metal's p."}, "notes": ["Our DFT code projects the states on free atoms' orbitals, made orthogonal by Löwdin's method, and our own script averages over energy, so counts and shares are approximate.", "A shell's centre is the mean energy of the middle 80% of its filled states, over all its element's atoms, and its marks are the means around their 10% and 90% points. Its count includes its share of the bonds, so a formally empty shell has one too.", "Energies are from the Fermi level, and states are counted down to −17 eV. A shell may have gaps between its marks, so its centre is a mean and needn't be a level. Weight in a distant band can pull a mark far out, and the centre too.", "Densities of states are of both spins, and are converged to about 5%, except beside narrow peaks and in dips. Those at the Fermi level are averaged over about 0.1 eV, so beside a steep edge they take in its tail.", "The rest of the states lies in shells that aren't named, such as most elements' outer s, or in no orbital, as between the atoms. Most metals' empty p shells aren't projected on, so their neighbours' counts and shares take in part of that weight.", "The empty d shell of Sr is projected on for the shares, and not for the counts.", "The d shell of Sr is wide enough to take in part of the neighbours' states, so its weight at the Fermi level can be too high.", "These states are calculated without spin–orbit coupling, which would split Sn 5p."], "structure": {"cell": {"a": 12.226, "b": 4.935, "c": 15.638, "beta": 109.03}, "sites": [["Sr", "4i", 0.0195, 0, 0.3854], ["Sr", "4i", 0.103, 0, 0.9216], ["Sr", "4i", 0.2308, 0, 0.2288], ["Al", "4i", 0.2816, 0, 0.6077], ["Sn", "4i", 0.3375, 0, 0.4484], ["Sn", "4i", 0.3904, 0, 0.9232], ["Sn", "4i", 0.4783, 0, 0.7667]], "relaxed_in": "r²SCAN", "starting_structure": "a calculated one from the Alexandria database"}, "values": {"filled_shells": {"Al 3p": {"electrons_per_atom": 2.3, "centre_eV": -3.35, "lower_mark_eV": -8.0, "upper_mark_eV": -1.0}, "Sn 5s": {"electrons_per_atom": 1.6, "centre_eV": -7.41, "lower_mark_eV": -9.1, "upper_mark_eV": -3.7}, "Sn 5p": {"electrons_per_atom": 3.5, "centre_eV": -2.19, "lower_mark_eV": -4.9, "upper_mark_eV": -0.8}}, "states_at_the_fermi_level_per_eV_per_atom": 0.25, "mean_states_per_eV_per_atom_in_ranges_from_the_fermi_level": {"−1.5 to 0 eV": 0.41, "−0.3 to 0 eV": 0.22, "0 to 0.3 eV": 0.39, "0 to 1.5 eV": 0.56}, "shares_at_the_fermi_level_percent": {"Sr 4d": 48, "Sn 5p": 29, "Al 3p": 8, "Sn 5s": 4, "the rest": 11}, "states_at_the_fermi_level_per_eV_per_atom_of_its_element": {"Sr 4d": 0.28, "Al 3p": 0.14, "Sn 5s": 0.023, "Sn 5p": 0.17}}, "ground_state": {"method": "r²SCAN", "program": "our DFT code", "energy_above_hull_meV_per_atom": 27, "magnetic_order": "none"}, "notes_on_the_results": {"notes": ["Within 1.5 eV of the Fermi level the density of states, per eV and atom and averaged over about 0.1 eV, is highest (0.89) at the lower end of that range. Within 1.5 eV of the Fermi level it is lowest (0.22) at −0.10 eV."]}, "run_times": {"this_property": ["Our DFT code, r²SCAN single point with density of states, 2 runs (14 atoms, 8×8×8 k-mesh, 15×15×15 k-mesh for the density of states): 4.0 to 4.7 min each on 16 vCPUs (AMD EPYC).", "Of these, the runs added for the analysis of the shells (methods run: r²SCAN) used 65 vCPU-minutes.", "Of these, the runs added for the analysis of the Fermi level (methods run: r²SCAN) used 75 vCPU-minutes.", "A calculation may also rest on runs that weren't added for it."]}}